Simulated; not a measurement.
{"formula": "Zr3Ir6Si5", "space_group": "Pmmn", "property": "orbital make-up of the electronic states", "method": {"name": "r²SCAN, with Löwdin's projections of the states", "program": "our DFT code", "known_error": "In our tests on 61 crystals, our DFT code and VASP agreed within 0.05 eV on a centre and 1 point on a share nine times in ten, but another choice of orbitals often changes a share by 10 to 60% of itself, and typically moves a centre by 0.1 eV, or by 0.3 for an early metal's d and 0.7 for a metal's p."}, "notes": ["Our DFT code projects the states on free atoms' orbitals, made orthogonal by Löwdin's method, and our own script averages over energy, so counts and shares are approximate.", "A shell's centre is the mean energy of the middle 80% of its filled states, over all its element's atoms, and its marks are the means around their 10% and 90% points. Its count includes its share of the bonds, so a formally empty shell has one too.", "Energies are from the Fermi level, and states are counted down to −12 eV, or −17 for Zr 4d and Si 3p. A shell may have gaps between its marks, so its centre is a mean and needn't be a level. Weight in a distant band can pull a mark far out, and the centre too.", "Densities of states are of both spins, and are converged to about 5%, except beside narrow peaks and in dips. Those at the Fermi level are averaged over about 0.1 eV, so beside a steep edge they take in its tail.", "The rest of the states lies in shells that aren't named, such as most elements' outer s, or in no orbital, as between the atoms. Most metals' empty p shells aren't projected on, so their neighbours' counts and shares take in part of that weight.", "These states are calculated without spin–orbit coupling, which would split Ir 5d."], "structure": {"origin_choice": 2, "cell": {"a": 3.957, "b": 12.053, "c": 9.217}, "sites": [["Zr", "2a", 0.25, 0.25, 0.242], ["Zr", "4e", 0.25, 0.5868, 0.2536], ["Ir", "2b", 0.25, 0.75, 0.0318], ["Ir", "2b", 0.25, 0.75, 0.5156], ["Ir", "4e", 0.25, 0.0833, 0.4941], ["Ir", "4e", 0.25, 0.5501, 0.9035], ["Si", "2a", 0.25, 0.25, 0.6368], ["Si", "4e", 0.25, 0.1352, 0.9756], ["Si", "4e", 0.25, 0.5801, 0.654]], "relaxed_in": "r²SCAN", "starting_structure": "a calculated one from the Alexandria database"}, "values": {"filled_shells": {"Zr 4d": {"electrons_per_atom": 3.0, "centre_eV": -2.86, "lower_mark_eV": -7.2, "upper_mark_eV": -0.4}, "Ir 5d": {"electrons_per_atom": 8.1, "centre_eV": -3.81, "lower_mark_eV": -6.5, "upper_mark_eV": -1.5}, "Si 3p": {"electrons_per_atom": 2.8, "centre_eV": -4.62, "lower_mark_eV": -7.3, "upper_mark_eV": -1.3}}, "states_at_the_fermi_level_per_eV_per_atom": 0.42, "mean_states_per_eV_per_atom_in_ranges_from_the_fermi_level": {"−1.5 to 0 eV": 0.46, "−0.3 to 0 eV": 0.35, "0 to 0.3 eV": 0.42, "0 to 1.5 eV": 0.43}, "shares_at_the_fermi_level_percent": {"Zr 4d": 37, "Ir 5d": 36, "Si 3p": 17, "the rest": 10}, "states_at_the_fermi_level_per_eV_per_atom_of_its_element": {"Zr 4d": 0.74, "Ir 5d": 0.35, "Si 3p": 0.2}}, "ground_state": {"method": "r²SCAN", "program": "our DFT code", "energy_above_hull_meV_per_atom": 42, "magnetic_order": "none"}, "notes_on_the_results": {"notes": ["Within 1.5 eV of the Fermi level the density of states, per eV and atom and averaged over about 0.1 eV, is highest (0.70) at the upper end of that range. Within 1.5 eV of the Fermi level it is lowest (0.29) at +0.75 eV."]}, "run_times": {"this_property": ["Our DFT code, r²SCAN single point with density of states (28 atoms, 108 k-points, 714-point k-mesh for the density of states): 2.9 min on 16 vCPUs (Intel Xeon)."]}}